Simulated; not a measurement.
{"formula": "Mn3VO6", "space_group": "Cmc2_1", "property": "magnetic ground state among collinear orders", "method": {"name": "r²SCAN+U (U = 1.7 eV on Mn and 1 eV on V)", "program": "dft", "known_error": "On oxides and halides with a U in our tests, it told rightly whether a magnet has a net moment or is an antiferromagnet in 158 of 184, missed measured ordered moments by 0.3 μB on average, and gave an order to 10 of 11 that really have none. Its competing phases and elements may have used any of our builds. Put on one zero, their energies agreed within 0.13 meV per atom in nine of ten, but about one magnetic run in fifty ended in another state."}, "notes": ["The moments are spins alone, and a site's is that within a sphere whose radius is about 0.4 of its atom's shortest bond.", "A label such as Mn1 counts that element's sites, in the structure's order.", "In our tests on oxides, the gap in r²SCAN with a U missed measured ones by 0.5 eV on average, and was about as often too wide as too narrow."], "caution": "Some of these results are doubtful; see the notes after them.", "structure": {"cell": {"a": 8.539, "b": 10.098, "c": 5.384}, "sites": [["Mn", "4a", 0, 0.0455, 0], ["Mn", "8b", 0.2032, 0.3765, 0.0528], ["V", "4a", 0, 0.3324, 0.5713], ["O", "4a", 0, 0.263, 0.8683], ["O", "4a", 0, 0.4996, 0.1143], ["O", "8b", 0.1505, 0.0083, 0.2565], ["O", "8b", 0.163, 0.2826, 0.4129]], "relaxed_in": "r²SCAN+U (U = 1.7 eV on Mn and 1 eV on V)", "starting_structure": "a calculated one from the Alexandria database"}, "values": {"magnetic_order": "antiferromagnetic", "kind_of_order_is_decided_in_this_method": true, "net_moment_μB_per_formula_unit": 0.0, "site_moments_μB": {"Mn1": [3.28, -3.28], "Mn2": [4.16, -4.16], "O1": [0.03, -0.03]}, "list_of_orders": [{"order": "the ground state's order (spins opposed in all of the Mn1–Mn1 pairs at 2.86 Å, none of the Mn1–Mn2 pairs at 3.08 Å, none at 3.77 Å, all of the Mn2–Mn2 pairs at 3.81 Å and all of the Mn1–Mn2 pairs at 4.00 Å)", "energy_meV_per_magnetic_atom": -17.6}, {"order": "spins opposed in all of the Mn1–Mn1 pairs at 2.86 Å, all of the Mn1–Mn2 pairs at 3.08 Å, all at 3.77 Å, all of the Mn2–Mn2 pairs at 3.81 Å and none of the Mn1–Mn2 pairs at 4.00 Å", "energy_meV_per_magnetic_atom": -16.9}, {"order": "spins opposed in all of the Mn1–Mn1 pairs at 2.86 Å, none of the Mn1–Mn2 pairs at 3.08 Å, all at 3.77 Å, none of the Mn2–Mn2 pairs at 3.81 Å and all of the Mn1–Mn2 pairs at 4.00 Å", "energy_meV_per_magnetic_atom": -16.6}, {"order": "parallel spins", "energy_meV_per_magnetic_atom": 0}]}, "ground_state": {"method": "r²SCAN+U", "program": "dft", "energy_above_hull_meV_per_atom": 44}, "notes_on_the_results": {"notes": ["By their coarse meshes of k-points, the list's energies can be several meV off.", "Spins are opposed in all of the Mn1–Mn1 pairs at 2.84 Å and in none of the Mn1–Mn2 pairs at 3.07 Å. The spins form alternating (001) layers, 2.7 Å apart.", "This is the lowest state found from 21 collinear starts. The list's distances and energies, per Mn, are from rougher runs with fewer k-points, on the structure relaxed from parallel spins. With the two compared states relaxed and with the full k-points, this state lies 19.1 meV per Mn below parallel spins. The list leaves out further states, from −15.5 up.", "The electrons with a U may settle in several states, and this is the lowest that a search found in this cell."]}}